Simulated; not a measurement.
{"formula": "Pa2FePt3Si4", "space_group": "P-4m2", "property": "plasma frequency and Fermi velocity", "method": {"name": "r²SCAN", "program": "The DFT code and BoltzTraP2 26.3.1", "known_error": "In our tests on 28 metals, its plasma frequencies missed the measured ones by 13% in the median and were mostly too high, most of all in the magnets Fe and FeSn, at 1.7 and 2.6 times the measured."}, "notes": ["BoltzTraP2 interpolated the bands from 161 irreducible k-points. The sums over the Fermi surface are at 300 K, without spin–orbit coupling. The plasma frequency is Drude's, unscreened. All electrons are taken to have one mean free path λ, which isn't calculated. Correlations that make electrons heavier are left out.", "In reality an actinide's 5f bands are much changed by spin–orbit coupling and by correlation, which are left out, so these figures are only a rough guide wherever those bands reach the Fermi level.", "These are the figures of the magnetic order that is given, and can change much with that order.", "The remaining notes are on the crystal's structure and ground state.", "Few compounds of Pa have been made, so a missing competing phase is likelier than usual.", "DFT can miss strong correlation in the 5f bands of protactinium, so the real states at the Fermi level may be quite different.", "r²SCAN can give a metal moments that are too large, or that the real one lacks, and can choose the wrong order."], "structure": {"cell": {"a": 4.164, "c": 9.665}, "sites": [["Pa", "2g", 0, 0.5, 0.2392], ["Fe", "1a", 0, 0, 0], ["Pt", "1b", 0.5, 0.5, 0], ["Pt", "2g", 0, 0.5, 0.6252], ["Si", "1c", 0.5, 0.5, 0.5], ["Si", "1d", 0, 0, 0.5], ["Si", "2g", 0, 0.5, 0.8734]], "relaxed_in": "r²SCAN", "starting_structure": "a calculated one from the Alexandria database"}, "values": {"plasma_frequency_eV": 2.25, "rms_fermi_velocity_1e5_m_per_s": 3.09, "resistivity_times_mean_free_path_1e-16_ohm_m2": 32.4, "lowest_plasma_frequency_eV": 1.79, "highest_plasma_frequency_eV": 2.46, "resistivity_times_mean_free_path_along_best_axis_1e-16_ohm_m2": 27.4, "resistivity_times_mean_free_path_along_worst_axis_1e-16_ohm_m2": 51.2}, "ground_state": {"method": "r²SCAN", "program": "dft", "energy_above_hull_meV_per_atom": 0, "magnetic_order": "antiferromagnetic"}, "notes_on_the_results": {"notes": ["The plasma frequency is 2.46 eV in the ab plane and 1.79 along c, with a root mean square of 2.25. On their own k-mesh, these sums have 0.34 states per eV and atom at the Fermi level.", "The resistivity times λ is 27.4 × 10⁻¹⁶ Ω m² in the ab plane and 51.2 along c, with a harmonic mean of 32.4."]}, "run_times": {"this_property": ["r²SCAN single point with band energies, 5 runs (20 atoms, 288 k-points, spin-polarised): from 38 s (bands at 84 k-points) to 1.8 min (bands at 320 k-points) on 16 vCPUs, summing to 5.8 min.", "BoltzTraP2, band interpolation and Boltzmann transport, 3 runs (20 atoms): from 4 s (12 bands, 30 irreducible k-points) to 5 s (14 bands, 84 irreducible k-points) on 4 vCPUs (AMD EPYC), summing to 13 s.", "Together these used 94 vCPU-minutes."]}}